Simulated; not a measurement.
{"formula": "MnP4O11", "space_group": "P2_1/c", "property": "electric field gradients and quadrupole couplings", "method": {"name": "r²SCAN+U (U = 1.7 eV on Mn)", "program": "dft", "known_error": "In our tests on 74 crystals, none a known magnet or with a U, 83 quadrupole couplings lay typically 10% from the measured ones, but small ones can be far off, and in four salts with nearly degenerate d orbitals Fe's Mössbauer splittings were mostly 1.6 to 3 times too large."}, "notes": ["The gradients are for atoms at rest. Vzz is the tensor's principal value of largest size. A coupling is the size of eQVzz/h, for the isotope's tabulated quadrupole moment Q (Stone, IAEA, INDC(NDS)-0833, 2021). A site's number counts its element's sites in the structure's order.", "The gradients are those of the magnetic state, whose order, uneven filling of the orbitals or slight distortion can give a site a gradient or an asymmetry that the structure's symmetry forbids. Where it makes a site's atoms differ, the largest is given. An NQR line leaves out the hyperfine field of that order, which would split it.", "The remaining notes are on the crystal's structure and ground state.", "A crystal with this formula and space group has been made, but this one began from another, predicted structure, and needn't have the same arrangement of atoms.", "In our tests on oxides of divalent Mn or Ni, the gap in r²SCAN with a U was mostly too narrow, by up to 1.8 eV.", "r²SCAN+U can choose the wrong magnetic order, or give one to a crystal that really has none."], "caution": "The crystal's structure or ground state is in some doubt; see the notes after the results.", "structure": {"cell": {"a": 9.654, "b": 8.295, "c": 13.457, "beta": 123.64}, "sites": [["Mn", "4e", 0.2455, 0.0178, 0.2837], ["P", "4e", 0.1478, 0.1009, 0.8301], ["P", "4e", 0.3227, 0.6124, 0.2582], ["P", "4e", 0.3343, 0.5045, 0.575], ["P", "4e", 0.3291, 0.63, 0.0466], ["O", "4e", 0.0021, 0.0648, 0.8346], ["O", "4e", 0.1622, 0.2455, 0.7739], ["O", "4e", 0.1815, 0.557, 0.2731], ["O", "4e", 0.2245, 0.5524, 0.9291], ["O", "4e", 0.2497, 0.0678, 0.1262], ["O", "4e", 0.2548, 0.573, 0.1248], ["O", "4e", 0.2801, 0.6798, 0.5281], ["O", "4e", 0.3144, 0.0903, 0.9667], ["O", "4e", 0.3727, 0.7192, 0.7928], ["O", "4e", 0.4685, 0.0142, 0.8351], ["O", "4e", 0.4886, 0.1167, 0.3794]], "relaxed_in": "r²SCAN+U (U = 1.7 eV on Mn)", "starting_structure": "a calculated one from the Alexandria database"}, "values": {"sites": {"Mn": {"Vzz_1e21_V_per_m2": -1.98, "asymmetry": 0.36, "Vzz_axis": "at 86° to its shortest bond (to O)", "isotope": "55Mn", "quadrupole_coupling_size_MHz": 15.8, "highest_NQR_line_MHz": 4.63}, "P1": {"Vzz_1e21_V_per_m2": -10.2, "asymmetry": 0.51}, "P2": {"Vzz_1e21_V_per_m2": -5.71, "asymmetry": 0.62}, "P3": {"Vzz_1e21_V_per_m2": -6.81, "asymmetry": 0.28}, "P4": {"Vzz_1e21_V_per_m2": -9.72, "asymmetry": 0.49}, "O1": {"Vzz_1e21_V_per_m2": 8.64, "asymmetry": 0.21, "isotope": "17O", "quadrupole_coupling_size_MHz": 5.35, "highest_NQR_line_MHz": 1.59}, "O2": {"Vzz_1e21_V_per_m2": 8.76, "asymmetry": 0.18, "isotope": "17O", "quadrupole_coupling_size_MHz": 5.42, "highest_NQR_line_MHz": 1.62}, "O3": {"Vzz_1e21_V_per_m2": 14.1, "asymmetry": 0.35, "isotope": "17O", "quadrupole_coupling_size_MHz": 8.73, "highest_NQR_line_MHz": 2.56}, "O4": {"Vzz_1e21_V_per_m2": 8.68, "asymmetry": 0.14, "isotope": "17O", "quadrupole_coupling_size_MHz": 5.38, "highest_NQR_line_MHz": 1.61}, "O5": {"Vzz_1e21_V_per_m2": 8.07, "asymmetry": 0.13, "isotope": "17O", "quadrupole_coupling_size_MHz": 4.99, "highest_NQR_line_MHz": 1.49}, "O6": {"Vzz_1e21_V_per_m2": 13.4, "asymmetry": 0.42, "isotope": "17O", "quadrupole_coupling_size_MHz": 8.32, "highest_NQR_line_MHz": 2.42}, "O7": {"Vzz_1e21_V_per_m2": 14.9, "asymmetry": 0.19, "isotope": "17O", "quadrupole_coupling_size_MHz": 9.25, "highest_NQR_line_MHz": 2.75}, "O8": {"Vzz_1e21_V_per_m2": 13.4, "asymmetry": 0.48, "isotope": "17O", "quadrupole_coupling_size_MHz": 8.27, "highest_NQR_line_MHz": 2.38}, "O9": {"Vzz_1e21_V_per_m2": 8.02, "asymmetry": 0.16, "isotope": "17O", "quadrupole_coupling_size_MHz": 4.96, "highest_NQR_line_MHz": 1.48}, "O10": {"Vzz_1e21_V_per_m2": 14.4, "asymmetry": 0.33, "isotope": "17O", "quadrupole_coupling_size_MHz": 8.94, "highest_NQR_line_MHz": 2.63}, "O11": {"Vzz_1e21_V_per_m2": 8.81, "asymmetry": 0.05, "isotope": "17O", "quadrupole_coupling_size_MHz": 5.45, "highest_NQR_line_MHz": 1.64}}}, "ground_state": {"method": "r²SCAN+U", "program": "dft", "energy_above_hull_meV_per_atom": 0, "magnetic_order": "antiferromagnetic", "kind_of_order_is_decided_in_this_method": false}, "notes_on_the_results": {"notes": ["By Löwdin's projections, Mn's d orbitals hold 5.17 electrons, and dxy + dx²−y² − (dxz + dyz)/2 − dz² is −0.01, with z along the axis of Vzz. These counts move charge from anions to cations, so they compare only between sites with like neighbours, and to about 0.03 electron. A positive imbalance makes Vzz more positive, but uneven p orbitals, which aren't counted, often outweigh it.", "The remaining notes are on the crystal's structure and ground state.", "The magnetic order is undecided, since the lowest states are too close to rank with confidence.", "The gap depends on the order: in r²SCAN+U and on the same k-points, another state, with a net moment of 2.5 μB per formula unit, has a gap that is 0.05 eV narrower."]}, "run_times": {"this_property": ["r²SCAN+U single point with electric field gradients (64 atoms, 48 k-points, spin-polarised): 6.6 min on 16 vCPUs (Intel Xeon).", "r²SCAN+U single point (64 atoms, 48 k-points, spin-polarised): 5.3 min on 16 vCPUs (Intel Xeon).", "Together these used 3.2 vCPU-hours."]}}